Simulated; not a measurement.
{"formula": "Zr2TaRh", "space_group": "P4/mmm", "property": "optical response and colour of a metal", "method": {"name": "r²SCAN", "program": "dft", "known_error": "In our tests on 21 metals, its reflectance near 633 nm missed the measured one by 4 percentage points in the median, but by 19 to 28 in copper, TiN and AuAl₂, and in an earlier test by 38 in VN."}, "notes": ["The spectrum is that of independent particles, without local fields or spin–orbit coupling. The free electrons' damping isn't calculated, but taken as 0.1 eV. The transitions between bands are smeared by 0.1 eV, and their lifetimes, which would smooth peaks and dips, are left out.", "A reflectance is a flat surface's at normal incidence, and the colour is that of its mirror reflection in daylight. They and ε are means over polarisations. The film is free-standing and has that mean ε, and the sunlight is AM1.5G. The sphere is far smaller than the wavelength, and a value for a range is a mean over photon energy.", "The lowest plasmon is taken as the first energy at which ε₁ rises through zero with an ε₂ under 2, or under 5 if that zero is sharp. The strongest peak of energy loss can lie far higher. Over 8 eV ε₁ often grazes zero, so the plasmon can be many eV wide, and another zero could have counted. Its energy hasn't been tested against measurement."], "structure": {"cell": {"a": 3.294, "c": 6.98}, "sites": [["Zr", "2g", 0, 0, 0.2652], ["Ta", "1c", 0.5, 0.5, 0], ["Rh", "1d", 0.5, 0.5, 0.5]], "relaxed_in": "r²SCAN", "starting_structure": "a calculated one from the Alexandria database"}, "values": {"unscreened_plasma_energy_of_free_electrons_eV": 4.75, "least_unscreened_plasma_energy_over_polarisations_eV": 3.36, "polarisation_of_plasmon_and_onset": "across c", "lowest_plasmon_eV": 12.88, "interband_onset_eV": null, "reflectance_percent": {"450 nm": 49, "550 nm": 58, "633 nm": 61, "650 nm": 61}, "permittivity_at_633_nm": {"ε1": -5.9, "ε2": 21}, "interband_ε2": {"0.5 eV": 88, "0.75 eV": 67, "1 eV": 51, "1.25 eV": 38, "1.5 eV": 29, "2 eV": 20, "3 eV": 15, "5 eV": 13}, "plasmonic_quality_−ε1/ε2_at_633_nm": 0.28, "colour_CIELAB": {"L*": 80, "a*": 0, "b*": 8, "C*": 8}, "sunlight_absorbed_by_an_opaque_piece_percent": 36, "daylight_through_a_10_nm_film_percent": 25, "width_of_hyperbolic_range_eV": 0.0, "absorption_of_a_small_sphere_in_water_um2_per_um3": {"400 to 700 nm": 16, "700 to 1350 nm": 3.9}, "mean_interband_ε2_from_800_to_2500_nm": 52}, "ground_state": {"method": "r²SCAN", "program": "dft", "energy_above_hull_meV_per_atom": 58, "magnetic_order": "none"}, "notes_on_the_results": {"notes": ["The free electrons' plasma energy is 4.75 eV (5.3 across c and 3.4 along c). The plasmon is given for light polarised across c, where the crystal conducts best. That polarisation's ε₁ first rises through zero at 2.99 eV, but with an ε₂ of 12 that is too damped to count as a plasmon. The lowest zero that is sharp, or has little loss, is the plasmon at 12.88 eV.", "For light polarised across c, the ε₂ of the transitions between bands is already over 1 at 0.3 eV, the lowest energy that is looked at, so no onset is given. A clear window, in which it stays under 1 just above the plasmon, is looked for only where the plasmon lies under 5 eV.", "At 633 nm, depending on the polarisation, it reflects 63% across c and 55% along c, a contrast of 8 points.", "The absorption of a small sphere of it in water has no strong, clear peak between 0.5 and 5 eV, but rises to 41 μm² per μm³ by 5 eV. The sphere's plasmon needs ε₁ near −3.5 and a small ε₂.", "From 2.07 eV to 2.98 eV, ε₁ is negative for one polarisation and positive for another, and that is the widest of several such stretches. But to count as hyperbolic it has to be larger in size than ε₂ in both, and no such range is 0.05 eV wide. Within that stretch it comes nearest at 2.36 eV, where ε is −6.6 + 14i across c and 4.9 + 18i along c."]}, "run_times": {"this_property": ["r²SCAN single point with independent-particle optics (4 atoms, 784 k-points, 196-point k-mesh for the optics, 71 bands, k·p interpolation between the k-points): 36 s on 4 vCPUs (AMD EPYC)."]}}